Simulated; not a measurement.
{"formula": "LaRu3Si2", "space_group": "P6/mmm", "property": "relaxed structure and formation energy", "method": {"name": "r²SCAN", "program": "dft", "known_error": "On alloys and other crystals with few anions or none in our tests, it missed measured formation enthalpies by 0.05 eV per atom and volumes by 1.5% on average. Its competing phases and elements may have used one too. Put on one zero, their energies agreed within 0.13 meV per atom in nine of ten, but about one magnetic run in fifty ended in another state."}, "notes": ["A learned potential took the relaxation's first steps, and DFT finished it. No distortion of lower symmetry was looked for, except any that an order of spins or orbitals brings, so the crystal may be unstable against one.", "The hull is built from a list of measured and predicted phases of these elements, in the same method. Most of those were relaxed by a learned potential and then loosely by DFT, which in a few left the potential's cell as it was.", "In our tests the cohesive energies of 22 transition metals missed by 0.4 eV per atom on average, and a compound carries its elements' errors in proportion.", "The states at the Fermi level are averaged over about 0.1 eV.", "The formation energy is relative to double hcp La, hcp Ru and diamond Si.", "Our list of phases has no other structure of this formula, so none was compared."], "structure": {"cell": {"a": 5.936, "c": 3.277}, "sites": [["La", "1a", 0, 0, 0], ["Ru", "3g", 0.5, 0, 0.5], ["Si", "2c", "1/3", "2/3", 0]], "relaxed_in": "r²SCAN", "before_relaxation": {"source": "a calculated one from the Materials Project", "space_group": "P6/mmm", "cell": {"a": 5.799, "c": 3.492}, "sites": [["La", "1a", 0, 0, 0], ["Ru", "3g", 0.5, 0, 0.5], ["Si", "2c", "1/3", "2/3", 0]]}}, "values": {"formation_energy_eV_per_atom": -0.693, "energy_above_hull_meV_per_atom": 94, "cohesive_energy_eV_per_atom": 6.05, "band_gap_eV": 0.0, "states_at_fermi_level_per_eV_per_atom": 0.26, "unenhanced_sommerfeld_coefficient_mJ_per_K2_per_mol_of_atoms": 0.6, "density_g_per_cm3": 8.27, "volume_Å3_per_atom": 16.67, "magnetic_order": "none", "dimensions_of_bonding": 3, "is_polar": false, "nearest_neighbours_Å": {"Ru–Si": 2.37, "La–La": 3.28}, "neighbours": {"La": "2 La at 3.28 Å, 12 Ru at 3.39 Å and 6 Si at 3.43 Å", "Ru": "4 Si at 2.37 Å, 6 Ru (4 at 2.97 and 2 at 3.28 Å) and 4 La at 3.39 Å", "Si": "6 Ru at 2.37 Å, 5 Si (2 at 3.28 and 3 at 3.43 Å) and 3 La at 3.43 Å"}, "lowest_mixture_of_other_formulas": [{"formula": "LaRu2Si2", "space_group": "I4/mmm", "share_of_atoms": 0.833, "formation_energy_eV_per_atom": -0.944, "structure_is_from": "the Materials Project"}, {"formula": "Ru", "share_of_atoms": 0.167}], "energy_above_that_mixture_meV_per_atom": 94}, "measured": ["Measured on LaRu3Si2 (phase not stated): band gap 0 eV (a metal, no gap).", "Measured on LaSi2Ru3 (P63/m): volume 16.55 Å³/atom (diffraction)."], "notes_on_the_results": {"notes": ["No lower state came from starting with parallel spins."]}, "run_times": {"relaxation_and_ground_state": ["r²SCAN single point, 5 runs (6 atoms): from 7 s (396 k-points, light settings) to 11 s (1,215 k-points) on 4 vCPUs (AMD EPYC), summing to 45 s.", "r²SCAN relaxation, 2 runs (6 atoms, 539 k-points, spin-polarised, 9 steps): 13 to 19 s each on 16 vCPUs (AMD EPYC).", "r²SCAN relaxation (6 atoms, 539 k-points, 2 steps): 10 s on 4 vCPUs (AMD EPYC).", "r²SCAN single point with band energies (6 atoms, 588 k-points, bands at 196 k-points): 10 s on 4 vCPUs (AMD EPYC).", "Together these used 13 vCPU-minutes."]}}